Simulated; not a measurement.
{"formula": "Rb2NpSnTe4", "space_group": "P2/m", "property": "refractive index and optical absorption", "method": {"name": "r²SCAN+rVV10 by independent particles, moved to HSE06's gap, without excitons, local fields, phonons or spin–orbit coupling", "program": "dft", "known_error": "We have no test on magnets, and in our tests on 54 other crystals with direct gaps over 1.2 eV, it missed the refractive index measured below the gap by 3% on average."}, "notes": ["In a magnet one shift for all transitions is crude, and those within an ion's own shell, which colour many such crystals, are missing. With Np, spin–orbit coupling could lower the edge by anything from almost nothing to about 1.2 eV, and no value from this spectrum is corrected for that. If p, d or f levels of Np and Te form a band edge, spin–orbit coupling mixes them, which can brighten a weak or forbidden transition, though not one that parity forbids, and can shrink the spread between polarisations. r²SCAN+rVV10 misplaces the f levels of Np, so the transitions from or to them are unreliable.", "Spin–orbit coupling, which is left out, splits a partly filled f shell, and may change the gap and this spectrum markedly.", "The onsets share the error of HSE06's gap. We have no test on such magnets, and in our tests on four magnetic dioxides of actinides HSE06 missed the measured gap by 0.3 eV on average.", "The remaining notes are on the crystal's structure and ground state.", "A partly filled 5f shell has several states in r²SCAN, and a calculation can end in one that is up to 0.1 eV per atom above the lowest, with another gap and another ranking of the magnetic orders.", "The ground state's moments on neptunium are the spins alone, without the orbital moments that spin–orbit coupling brings. The real moments on neptunium, and their order, may be quite different, or they may vanish.", "r²SCAN+rVV10 can choose the wrong magnetic order, or give one to a crystal that really has none."], "caution": "Some of these results are doubtful; see the notes after them.", "values": {"refractive_index_at_long_wavelengths": 3.22, "electronic_permittivity": 10.6, "refractive_index_at_589_nm": 3.3, "refractive_index_at_589_nm_by_polarisation": {"nearly perpendicular to the ab plane": 2.85, "at 4° from a": 3.4, "along b": 3.64}, "birefringence_at_long_wavelengths": 1.133, "birefringence_at_589_nm": 0.793, "abbe_number": null, "onset_of_direct_absorption_at_1_per_μm_eV": 0.56, "onset_above_band_gap_eV": 0.0, "onset_of_direct_absorption_at_10_per_μm_eV": 2.29, "direct_absorption_at_589_nm_per_μm": 8.3, "efficiency_of_an_ideal_solar_cell_0.5_μm_thick_by_direct_absorption_percent": 17.1}, "structure": {"cell": {"a": 8.008, "b": 4.573, "c": 8.68, "beta": 107.11}, "sites": [["Rb", "1a", 0, 0, 0], ["Rb", "1e", 0.5, 0.5, 0], ["Np", "1f", 0, 0.5, 0.5], ["Sn", "1g", 0.5, 0, 0.5], ["Te", "2m", 0.2267, 0, 0.6992], ["Te", "2n", 0.2552, 0.5, 0.301]], "relaxed_in": "r²SCAN+rVV10", "starting_structure": "a calculated one from the Alexandria database"}, "ground_state": {"method": "r²SCAN+rVV10", "program": "dft", "energy_above_hull_meV_per_atom": 43, "magnetic_order": "antiferromagnetic"}, "notes_on_the_results": {"notes": ["Every transition is moved up by 0.07 eV, which makes the least direct gap 0.56 eV, as in HSE06. That is also its band gap.", "The transition across r²SCAN+rVV10's least direct gap is weak: its Kane energy 2|p|²/m is 0.03 eV, as a mean over polarisations. The first transition at that point whose mean Kane energy is 1 eV or more lies 2.09 eV higher.", "Some polarisation reaches 1 per μm at 0.56 eV, and at 1.51 eV all of them do, a spread of 0.94 eV. The first polarisation lies along b and the last nearly perpendicular to the ab plane, 90° apart.", "Up to 8 eV, the mean ε₂, smoothed by 0.1 eV, has peaks of 6.2 at 0.7 eV, 2.2 at 1.8 eV, 9.5 at 2.7 eV and 11 at 3.9 eV.", "Light of 589 nm lies above the direct gap, so the index there is the real part of a complex one, which we haven't tested and which can change fast with the wavelength. The mean index rises by 0.9436 from 656 to 486 nm, for an Abbe number of 2.4, which doesn't count, since the crystal absorbs at or near those wavelengths.", "The mean indices, the absorption, its onsets and the efficiency are from n and k averaged over the three principal polarisations, whose permittivities are the eigenvalues of the complex tensor. The electronic permittivity is the mean of those eigenvalues in the static limit, and so needn't be the mean index squared. At 589 nm the three polarisations have indices of 2.85, 3.40 and 3.64, and coefficients 4πk/λ of 4.2, 9.9 and 11 per μm. The onsets that are given for single polarisations are for linear ones, which needn't be these. Where the polarisations differ much, a real film or powder can be far from their mean, depending on its grains' size and orientation.", "Sunlight (AM1.5G) offers 64.3 mA/cm² above the band gap of 0.56 eV, of which a film 500 nm thick on a mirror, with no reflection at its front, absorbs 62.8. With only the radiative loss of a perfect absorber with that gap, a film's efficiency would be 17.1%.", "The remaining notes are on the crystal's structure and ground state.", "In r²SCAN+rVV10, a gap as narrow as this crystal's is often half the real one, or less."]}, "run_times": {"this_property": ["HSE06 single point with band energies, 3 runs (16 atoms, 18 k-points, spin-polarised): from 13 min (bands at 5 k-points) to 27 min (bands at 12 k-points) on 32 vCPUs (Intel Xeon), summing to 55 min.", "PBEsol+U single point, 3 runs (16 atoms, 6 k-points, spin-polarised): 34 s to 4.5 min each on 4 vCPUs (Intel Xeon), summing to 7.7 min.", "PBEsol+U search for the lowest filling of the orbitals (16 atoms, 6 k-points, spin-polarised, light settings): 7.8 min on 4 vCPUs (Intel Xeon).", "r²SCAN+rVV10 single point with independent-particle optics, 2 runs (16 atoms, 64 k-points, spin-polarised): 4.2 min (1 k-point for the optics, 47 empty bands) and 2.1 h (126 empty bands, k·p interpolation between the k-points) on 16 vCPUs (Intel Xeon).", "Together these used 66 vCPU-hours."]}}